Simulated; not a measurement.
{"material": "ZrNi₂Si₂ on In₂AsP(001)", "family": "metallic compounds on III–V and II–VI semiconductors", "design": {"semiconductor": "In2AsP", "face": "(001)", "contact": "ZrNi2Si2"}, "name": "ZrNi₂Si₂ on In₂AsP(001)", "semiconductor": "In2AsP", "semiconductor_face": "(001)", "contact": "ZrNi2Si2", "contact_structure": "relaxed from COD 1530965", "contact_space_group": "I4/mmm", "spin": "none, so any magnetic order is left out", "terminating_element": null, "segregated_element": null, "method": "Periodic cells of alternating semiconductor and contact, each with two interfaces and its own orientation of the contact, which takes the strain. The learned potential PET-MAD chose each cell's endings and arrangement. Our DFT code then relaxed all but the semiconductor's middle in r²SCAN (PAW, 480 eV). A barrier joins r²SCAN's Fermi level to the bulk's HSE06 band edges through the electrostatic potential in that middle, with spin–orbit coupling in the valence edge. It and the interface energy are means of the cell's two interfaces. The interface energy is against the bulk semiconductor and the strained contact, whose strain energy is the learned potential's, at the chemical potentials given, which are in the middle of any range that is left free, and against the pure element for any added atoms. That with no reservoir has each cell at the potentials that favour it least, of those that the two crystals allow with the difference between the two mixed elements held as given. A relaxation has settled once its forces are under 0.12 eV/Å and the next step promises under 0.03 eV, or once they are under 0.35 eV/Å and two steps have gained under 0.03 eV.", "check_against_measurements": {"summary": "This method failed its comparison with measurements on such contacts. Against 47 published barriers of cleanly laid contacts on III–V crystals, nearly all pure metals and two on an antimony-covered face, it was 0.30 eV off (root mean square), and 0.19 eV too low on average. The difference between two contacts on one crystal was 0.22 eV off, which is worse than the 0.17 eV of predicting none, though the difference between two semiconductors under one metal did beat that. These compounds, the ordered alloys and interface energies are unchecked. So these values are this method's, and aren't known to be a real contact's.", "properties": {}}, "notes": ["with one cell, the barrier is that of the arrangement found, and another search could give a different one", "arsenic's chemical potential is against its layers as r²SCAN relaxed them, which lie much further apart than in grey arsenic", "every interface is clean and at 0 K; the search lets the outer 3 to 4 Å of each crystal mix, which for a reactive metal can take up most or all of the contact, as that may be only 11 Å thick", "the search is short and can miss the lowest arrangement, and the barriers have no image lowering or band bending", "the k-mesh is shifted to leave out the zone's centre, so states at a band's very edge aren't sampled; a negative barrier means that the Fermi level lies in the band, and its size is rough", "VASP supplied the band edges' small steps from the k-mesh to the true extrema, and the spin–orbit shift", "the two mixed elements' chemical potentials differ as the energies of formation of InAs and InP do, or as nearly as the contact allows", "In₂AsP is an ordered crystal, which stands for the alloy with equal parts"], "caution": "Some of these results are doubtful; see the notes after them.", "electron_barrier_eV": 0.1, "hole_barrier_eV": 0.65, "hse06_band_gap_eV": 0.75, "interface_energy_J_per_m2": 0.27, "interface_energy_with_no_reservoir_J_per_m2": 2.08, "values_are": "means over the cells", "cells_without_a_result": 0, "barrier_standard_error_eV": 0.14, "barrier_standard_error_is": "from the 0.14 eV by which such a contact's cells usually scatter", "chemical_potentials_against_the_elements_eV": {"In": -0.37, "As": -0.39, "P": -0.37, "Zr": -1.41, "Ni": -0.71, "Si": -0.71}, "cells": [{"contact_face": "(001)", "contact_strains_percent": [1.3, 1.3], "area_angstrom2": 72.2, "formula": "As20In36Ni30P22Si30Zr20", "electron_barrier_eV": 0.1, "hole_barrier_eV": 0.65, "interface_energy_J_per_m2": 0.27, "k_mesh": [4, 4, 1], "largest_force_eV_per_angstrom": 0.057, "relaxation_settled": true, "thickest_mixed_layer_angstrom": 0.0, "contact_atoms": 80, "contact_atoms_over_3.6_angstrom_from_the_semiconductors": 60, "structure_from_the_learned_potential": {"lattice_angstrom": [[8.495, 0.0, 0.0], [0.0, 8.496, 0.0], [2.917, -3.725, 44.484]], "species": ["Ni", "Ni", "Ni", "Ni", "Ni", "Ni", "Ni", "Ni", "Ni", "Ni", "Si", "Si", "Si", "Si", "Si", "Zr", "Zr", "Zr", "Zr", "Zr", "P", "P", "P", "P", "As", "In", "In", "In", "In", "As", "As", "As", "As", "In", "In", "In", "In", "P", "P", "P", "P", "In", "In", "In", "In", "As", "As", "As", "As", "In", "In", "In", "In", "P", "P", "P", "P", "In", "In", "In", "In", "As", "As", "As", "As", "In", "In", "In", "In", "P", "P", "P", "P", "In", "In", "In", "In", "As", "As", "As", "As", "In", "In", "In", "In", "P", "P", "P", "P", "In", "In", "In", "In", "As", "As", "As", "P", "P", "Zr", "Zr", "Zr", "Zr", "Zr", "Si", "Si", "Si", "Si", "Si", "Ni", "Ni", "Ni", "Ni", "Ni", "Ni", "Ni", "Ni", "Ni", "Ni", "Si", "Si", "Si", "Si", "Si", "Zr", "Zr", "Zr", "Zr", "Zr", "Si", "Si", "Si", "Si", "Si", "Ni", "Ni", "Ni", "Ni", "Ni", "Ni", "Ni", "Ni", "Ni", "Ni", "Si", "Si", "Si", "Si", "Si", "Zr", "Zr", "Zr", "Zr", "Zr", "Si", "Si", "Si", "Si", "Si"], "cartesian_positions_angstrom": [[5.086, 0.344, -17.504], [8.49, 2.047, -17.5], [5.923, 2.902, -17.494], [3.381, 3.746, -17.49], [4.232, 6.296, -17.483], [7.64, 7.969, -17.483], [2.544, 1.19, -17.481], [0.836, 4.601, -17.47], [6.781, 5.444, -17.462], [1.692, 7.139, -17.456], [6.786, 1.193, -16.355], [1.692, 2.89, -16.322], [5.062, 4.584, -16.316], [3.411, 8.008, -16.306], [8.482, 6.283, -16.272], [2.532, 5.464, -15.175], [5.949, 7.158, -15.176], [7.607, 3.718, -15.163], [0.824, 0.356, -15.157], [4.271, 2.037, -15.117], [6.778, 1.206, -14.14], [5.117, 4.7, -14.09], [3.373, 7.92, -14.076], [8.481, 6.302, -14.017], [1.681, 2.87, -13.988], [0.224, 0.119, -12.202], [8.245, 4.131, -12.182], [4.307, 0.643, -11.896], [4.183, 3.57, -11.89], [6.522, 8.48, -10.612], [1.973, 4.276, -10.612], [2.197, 0.022, -10.432], [6.281, 4.236, -10.424], [6.358, 6.416, -8.957], [6.397, 2.07, -8.938], [2.138, 6.344, -8.96], [2.097, 2.183, -8.942], [8.495, 6.372, -7.501], [8.495, 2.124, -7.501], [4.247, 6.372, -7.501], [4.247, 2.124, -7.501], [0.0, 0.0, -6.048], [8.495, 4.248, -6.048], [4.247, 0.0, -6.048], [4.247, 4.248, -6.048], [6.371, 8.496, -4.501], [6.371, 4.248, -4.501], [2.124, 8.496, -4.501], [2.124, 4.248, -4.501], [6.371, 6.372, -2.952], [6.371, 2.124, -2.952], [2.124, 6.372, -2.952], [2.124, 2.124, -2.952], [8.495, 6.372, -1.5], [8.495, 2.124, -1.5], [4.247, 6.372, -1.5], [4.247, 2.124, -1.5], [0.0, 0.0, -0.047], [8.495, 4.248, -0.047], [4.247, 0.0, -0.047], [4.247, 4.248, -0.047], [6.371, 8.496, 1.5], [6.371, 4.248, 1.5], [2.124, 8.496, 1.5], [2.124, 4.248, 1.5], [6.371, 6.372, 3.048], [6.371, 2.124, 3.048], [2.124, 6.372, 3.048], [2.124, 2.124, 3.048], [8.495, 6.372, 4.501], [8.495, 2.124, 4.501], [4.247, 6.372, 4.501], [4.247, 2.124, 4.501], [0.0, 0.0, 5.954], [8.495, 4.248, 5.954], [4.247, 0.0, 5.954], [4.247, 4.248, 5.954], [6.371, 8.496, 7.501], [6.371, 4.248, 7.501], [2.124, 8.496, 7.501], [2.124, 4.248, 7.501], [6.426, 6.397, 9.023], [6.333, 2.098, 9.025], [2.076, 6.366, 9.063], [2.15, 2.133, 9.062], [4.267, 6.284, 10.406], [8.476, 2.19, 10.449], [4.243, 1.964, 10.579], [-0.003, 6.498, 10.62], [4.919, 4.167, 11.748], [7.841, 4.292, 11.813], [4.389, 8.236, 12.091], [8.258, 0.209, 12.11], [2.064, 0.02, 13.87], [3.652, 5.156, 13.952], [5.476, 1.744, 13.982], [0.426, 3.39, 14.072], [7.149, 6.808, 14.114], [6.331, 4.296, 15.104], [4.659, 7.661, 15.12], [7.968, 0.862, 15.123], [1.164, 5.971, 15.164], [2.886, 2.565, 15.167], [2.053, 0.015, 16.248], [3.77, 5.095, 16.294], [0.339, 3.436, 16.301], [5.453, 1.726, 16.314], [7.151, 6.816, 16.331], [2.905, 6.814, 17.431], [1.208, 1.718, 17.439], [3.739, 0.863, 17.447], [0.373, 7.671, 17.461], [2.056, 4.267, 17.463], [7.155, 2.574, 17.471], [5.448, 5.958, 17.473], [4.602, 3.416, 17.48], [6.301, 0.024, 17.482], [8.005, 5.119, 17.491], [6.302, 4.266, 18.702], [2.899, 2.561, 18.689], [8.01, 0.872, 18.689], [4.594, 7.664, 18.686], [1.219, 5.972, 18.693], [7.154, 6.818, 19.853], [3.752, 5.117, 19.857], [0.36, 3.418, 19.856], [5.451, 1.718, 19.854], [2.057, 0.02, 19.853], [6.303, 4.267, 21.018], [2.904, 2.566, 21.009], [8.003, 0.87, 21.011], [4.601, 7.665, 21.009], [1.209, 5.968, 21.012], [8.005, 5.116, 22.231], [4.602, 3.415, 22.231], [1.207, 1.717, 22.231], [6.301, 0.02, 22.227], [2.906, 6.815, 22.236], [5.452, 5.968, 22.232], [2.059, 4.267, 22.233], [7.154, 2.567, 22.234], [3.754, 0.868, 22.232], [0.359, 7.668, 22.232], [7.154, 6.817, 23.446], [3.758, 5.115, 23.454], [0.36, 3.416, 23.45], [5.454, 1.718, 23.452], [2.057, 0.02, 23.454], [8.0, 0.871, 24.604], [4.604, 7.668, 24.606], [1.208, 5.965, 24.608], [6.304, 4.265, 24.603], [2.906, 2.566, 24.608], [7.148, 6.816, 25.762], [3.761, 5.107, 25.776], [0.359, 3.408, 25.768], [5.448, 1.722, 25.772], [2.054, 0.026, 25.776]]}, "structure_relaxed_in_r2scan": {"lattice_angstrom": [[8.495, 0.0, 0.0], [0.0, 8.496, 0.0], [2.916, -3.725, 44.506]], "species": ["Ni", "Ni", "Ni", "Ni", "Ni", "Ni", "Ni", "Ni", "Ni", "Ni", "Si", "Si", "Si", "Si", "Si", "Zr", "Zr", "Zr", "Zr", "Zr", "P", "P", "P", "P", "As", "In", "In", "In", "In", "As", "As", "As", "As", "In", "In", "In", "In", "P", "P", "P", "P", "In", "In", "In", "In", "As", "As", "As", "As", "In", "In", "In", "In", "P", "P", "P", "P", "In", "In", "In", "In", "As", "As", "As", "As", "In", "In", "In", "In", "P", "P", "P", "P", "In", "In", "In", "In", "As", "As", "As", "As", "In", "In", "In", "In", "P", "P", "P", "P", "In", "In", "In", "In", "As", "As", "As", "P", "P", "Zr", "Zr", "Zr", "Zr", "Zr", "Si", "Si", "Si", "Si", "Si", "Ni", "Ni", "Ni", "Ni", "Ni", "Ni", "Ni", "Ni", "Ni", "Ni", "Si", "Si", "Si", "Si", "Si", "Zr", "Zr", "Zr", "Zr", "Zr", "Si", "Si", "Si", "Si", "Si", "Ni", "Ni", "Ni", "Ni", "Ni", "Ni", "Ni", "Ni", "Ni", "Ni", "Si", "Si", "Si", "Si", "Si", "Zr", "Zr", "Zr", "Zr", "Zr", "Si", "Si", "Si", "Si", "Si"], "cartesian_positions_angstrom": [[5.091, 0.348, -17.527], [8.491, 2.048, -17.509], [5.924, 2.897, -17.512], [3.38, 3.746, -17.511], [4.234, 6.294, -17.486], [7.64, 7.972, -17.492], [2.548, 1.203, -17.504], [0.84, 4.606, -17.483], [6.781, 5.446, -17.473], [1.692, 7.138, -17.471], [6.789, 1.195, -16.349], [1.692, 2.893, -16.322], [5.068, 4.578, -16.337], [3.405, 8.018, -16.341], [8.484, 6.287, -16.288], [2.538, 5.452, -15.181], [5.949, 7.168, -15.181], [7.606, 3.711, -15.169], [0.835, 0.363, -15.173], [4.274, 2.031, -15.154], [6.759, 1.2, -14.12], [5.129, 4.678, -14.094], [3.375, 7.926, -14.092], [8.484, 6.315, -14.024], [1.722, 2.871, -13.979], [0.277, 0.097, -12.222], [8.173, 4.116, -12.207], [4.326, 0.66, -11.917], [4.161, 3.562, -11.895], [6.545, 8.48, -10.629], [1.935, 4.267, -10.625], [2.22, 0.011, -10.425], [6.255, 4.244, -10.405], [6.361, 6.429, -8.959], [6.4, 2.066, -8.953], [2.136, 6.326, -8.966], [2.094, 2.182, -8.957], [8.495, 6.372, -7.501], [8.495, 2.124, -7.501], [4.247, 6.372, -7.501], [4.247, 2.124, -7.501], [0.0, 0.0, -6.048], [8.495, 4.248, -6.048], [4.247, 0.0, -6.048], [4.247, 4.248, -6.048], [6.371, 8.496, -4.501], [6.371, 4.248, -4.501], [2.124, 8.496, -4.501], [2.124, 4.248, -4.501], [6.371, 6.372, -2.952], [6.371, 2.124, -2.952], [2.124, 6.372, -2.952], [2.124, 2.124, -2.952], [8.495, 6.372, -1.5], [8.495, 2.124, -1.5], [4.247, 6.372, -1.5], [4.247, 2.124, -1.5], [0.0, 0.0, -0.047], [8.495, 4.248, -0.047], [4.247, 0.0, -0.047], [4.247, 4.248, -0.047], [6.371, 8.496, 1.5], [6.371, 4.248, 1.5], [2.124, 8.496, 1.5], [2.124, 4.248, 1.5], [6.371, 6.372, 3.048], [6.371, 2.124, 3.048], [2.124, 6.372, 3.048], [2.124, 2.124, 3.048], [8.495, 6.372, 4.501], [8.495, 2.124, 4.501], [4.247, 6.372, 4.501], [4.247, 2.124, 4.501], [0.0, 0.0, 5.954], [8.495, 4.248, 5.954], [4.247, 0.0, 5.954], [4.247, 4.248, 5.954], [6.371, 8.496, 7.501], [6.371, 4.248, 7.501], [2.124, 8.496, 7.501], [2.124, 4.248, 7.501], [6.43, 6.4, 9.036], [6.33, 2.094, 9.039], [2.062, 6.367, 9.07], [2.166, 2.13, 9.07], [4.262, 6.272, 10.393], [8.48, 2.204, 10.435], [4.249, 1.944, 10.597], [-0.011, 6.518, 10.635], [4.932, 4.158, 11.746], [7.827, 4.304, 11.816], [4.389, 8.194, 12.105], [8.26, 0.25, 12.126], [2.061, 0.034, 13.872], [3.656, 5.162, 13.945], [5.479, 1.764, 13.962], [0.413, 3.398, 14.076], [7.149, 6.789, 14.092], [6.338, 4.3, 15.143], [4.674, 7.66, 15.125], [7.965, 0.871, 15.132], [1.147, 5.969, 15.166], [2.898, 2.569, 15.169], [2.059, 0.017, 16.256], [3.777, 5.107, 16.301], [0.335, 3.431, 16.325], [5.456, 1.728, 16.303], [7.152, 6.824, 16.326], [2.904, 6.814, 17.434], [1.212, 1.718, 17.444], [3.741, 0.871, 17.452], [0.377, 7.672, 17.463], [2.06, 4.271, 17.457], [7.147, 2.581, 17.486], [5.453, 5.958, 17.484], [4.603, 3.418, 17.488], [6.299, 0.029, 17.485], [8.0, 5.124, 17.506], [6.298, 4.269, 18.72], [2.897, 2.565, 18.696], [8.009, 0.873, 18.694], [4.593, 7.668, 18.692], [1.22, 5.975, 18.702], [7.148, 6.82, 19.89], [3.757, 5.125, 19.89], [0.355, 3.415, 19.891], [5.455, 1.72, 19.886], [2.055, 0.02, 19.885], [6.303, 4.27, 21.051], [2.904, 2.569, 21.032], [8.005, 0.868, 21.032], [4.597, 7.67, 21.031], [1.211, 5.969, 21.037], [8.008, 5.117, 22.238], [4.6, 3.418, 22.238], [1.206, 1.72, 22.238], [6.301, 0.024, 22.228], [2.906, 6.818, 22.25], [5.446, 5.972, 22.237], [2.057, 4.266, 22.24], [7.154, 2.564, 22.239], [3.752, 0.872, 22.237], [0.365, 7.67, 22.239], [7.152, 6.82, 23.425], [3.754, 5.115, 23.446], [0.358, 3.419, 23.44], [5.45, 1.718, 23.44], [2.058, 0.026, 23.447], [8.004, 0.867, 24.584], [4.604, 7.664, 24.589], [1.21, 5.973, 24.588], [6.299, 4.272, 24.584], [2.904, 2.568, 24.592], [7.149, 6.82, 25.759], [3.76, 5.112, 25.786], [0.361, 3.408, 25.776], [5.449, 1.726, 25.777], [2.057, 0.027, 25.786]]}}], "notes_on_the_results": {"notes": ["in cell 1 the two interfaces together are rich in the semiconductor's anions, as the search could choose among a face's endings and add atoms; a real contact with fewer to draw on could have another barrier", "at electron barriers under 0.10 eV the Fermi level is inside r²SCAN's own conduction band, whose electrons may hold the barrier up", "the search could add or remove atoms at the chemical potentials given, as if from a reservoir, and the interface energy includes what that gained; had the two crystals been their only source, with pure elements left over or the alloy's proportions shifted, the same cells would give 2.08 J/m², or less if those elements reacted in turn", "along (001) this ordered alloy is a stack of pure planes, and the search tried only three of each face's four endings, so which parent compound's layer meets the contact, and a surplus of up to a plane, may come from that limit or from only a slight preference"]}, "run_times": ["structure search with the learned potential PET-MAD (158 atoms): 1,056 s on 16 vCPUs (AMD EPYC).", "r²SCAN relaxation in our DFT code (158 atoms): 180 s on 16 vCPUs (AMD EPYC).", "r²SCAN single point in our DFT code (158 atoms): 421 s on 60 vCPUs (AMD EPYC)."]}